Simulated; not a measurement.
{"material": "amorphous SiO₂/largely crystalline HfO₂ with an oxide layer of Eu, at 3.6×10¹⁴ cations/cm²", "family": "thinner and thicker dipole layers between amorphous silica and largely crystalline hafnia", "design": {"dopant": "Eu", "codopant": null, "share": 50, "cations": 4}, "added_cations_1e14_per_cm2": {"Eu": 3.63}, "method": "Learned potentials made this structure. NEP89 quenched the two films, and PET-MAD relaxed them, and then, with every mass set to 25 u, melted the middle of the stack at 5000 K, held it at 3200 K for 4.5 ps, cooled it to 1400 K in 9 ps and then to 100 K, and relaxed it. r²SCAN in VASP at 420 eV (PAW, Γ point, dipole correction) then relaxed it for up to 12 steps, towards 0.12 eV/Å. Atoms tagged 0 stayed where the potentials put them, and those tagged 2 moved as one body. A threshold shift is the vacuum step of a blank, which is the same stack with a layer of HfO₂, less this stack's. The learned potential is poor for open 4f shells, so it melted Y in place of Eu, and only the DFT relaxation tells the two apart. There Eu is trivalent, with its 4f electrons held in the core, so their levels are left out of the gap. Our DFT code has no PAW file of Eu, Gd or Yb with 4f in the core, so VASP calculated these cells. The undoped ones are our DFT code's. The blank's layer has as many cations as this one. What HSE06 adds to the blank is taken from a blank with eight. No cell was tested for whether bonds still join the silica to the hafnia.", "check_against_measurements": "At this dose the method failed its check. With La, Al and Y, mean shifts from the blank were 0.165 V off, where predicting no shift gives 0.166, though the three came out in the measured order. From the stack with no layer, which wasn't the check's zero, they were 0.05 V off. The measured values were interpolated or scaled from other doses, and the other elements and quantities are unchecked at this one. No measured shift was compared for Eu.", "limits": "There is no silicon channel, gate metal or fixed charge, and the layer was put at the interface by hand. The potentials have no explicit long-range electrostatics. PET-MAD's energies favour large dipoles more than r²SCAN's do, so it probably exaggerates differences between layers. The slab's free faces can set its gap. The melt's height is fixed by an assumed volume for each oxide, which the added thickness mostly repeats.", "note": "This is one small glass. Its step scatters from glass to glass by 0.6 to 1.2 V, depending on the layer, so only the mean of many is a prediction. A state's shares are of its weight inside VASP's PAW spheres, and another division would give other shares.", "zero_of_the_shifts": "The blank only adds HfO₂ to HfO₂, which should shift nothing, yet its vacuum step lies 0.21 ± 0.05 V from that of the stack with no layer, for an unknown cause. So the zero of these shifts is unsure by about that much, and those from the blank were mostly more negative than the measured ones.", "threshold_shift_of_all_cells_V": {"mean": -0.26, "standard_error": 0.078, "cells": 127, "mean_from_the_stack_with_no_layer": -0.049}, "r2SCAN": {"vacuum_step_hafnia_less_silica_eV": -1.086, "slab_gap_eV": 4.23, "highest_filled_state_shares": {"O": 0.94, "Si": 0.0, "Hf": 0.06, "Eu": 0.0}, "lowest_empty_state_shares": {"O": 0.2, "Si": 0.0, "Hf": 0.78, "Eu": 0.01}, "threshold_shift_V": -0.186, "largest_force_left_eV_per_angstrom": 0.374, "dopants": {"Eu": {"effective_coordination_number": 5.25, "oxygen_bond_angstrom": 2.297, "share_of_its_oxygens_on_Si": 0.53, "share_of_its_oxygens_on_Hf": 0.68}}, "Si_O_Si_bridges": 41, "oxygens_on_one_Si": 14, "O_O_bonds": 0}, "structure_from_the_learned_potentials": {"cell_angstrom": [10.5, 10.5, 28.0], "elements": "O Si O O O Si Si Si Si O O Si O O O O Si O O O O O O Si O Si O O O O O Si O O O O Si O O Si O O Si O Si Si O O O Si Si Si Si O Si Si O Si O O O Si Si O O O O O O O O O O Hf O O O Hf Hf Hf O O O Hf O O O O Hf Hf Hf Hf O Hf Hf O O O O O Hf Hf O O O Hf Hf Hf O O O O O O O Hf O O O O O O O Hf O O Hf Hf Hf O O Hf O O O O Hf O O O O O O Hf O Eu Eu O Eu O Eu O O O", "tags": "1001110111111100000110001101011101111010101110000101000111010000011100012222111221212111111121221122212122212222111211122112121221112211221122121111111111", "positions_angstrom": [[4.114, 9.865, 14.197], [4.524, 10.298, 5.835], [1.972, 4.996, 6.38], [3.347, 0.133, 9.717], [1.319, 4.649, 10.334], [2.872, 0.162, 13.422], [3.104, 3.962, 6.951], [9.441, 4.939, 13.877], [6.421, 8.935, 10.878], [0.944, 8.755, 10.272], [7.456, 5.63, 12.27], [0.736, 9.86, 11.473], [1.72, 9.687, 12.812], [6.976, 6.0, 9.754], [4.598, 0.019, 7.473], [3.506, 0.895, 5.171], [0.924, 6.164, 6.846], [7.426, 4.479, 6.228], [9.435, 8.549, 8.544], [1.65, 6.426, 12.232], [7.853, 8.158, 10.601], [1.912, 10.171, 6.776], [0.801, 6.593, 8.415], [9.848, 1.529, 6.179], [9.694, 9.854, 11.928], [7.247, 6.718, 11.123], [3.828, 8.836, 5.61], [6.696, 3.877, 16.819], [4.62, 3.964, 6.284], [10.038, 4.833, 12.376], [3.68, 5.12, 11.287], [0.035, 7.68, 9.399], [3.237, 8.404, 8.129], [3.485, 1.032, 12.195], [5.805, 4.377, 14.279], [2.798, 4.686, 13.889], [2.768, 1.234, 10.727], [7.57, 10.186, 7.428], [7.228, 3.413, 10.581], [2.565, 8.672, 6.655], [8.493, 1.632, 12.234], [9.697, 3.078, 6.585], [5.768, 3.441, 15.57], [4.022, 6.893, 13.558], [3.09, 5.808, 12.732], [2.15, 1.126, 6.054], [9.974, 0.565, 7.492], [9.91, 5.659, 6.462], [6.497, 2.114, 6.815], [2.896, 4.323, 10.026], [7.138, 0.727, 6.244], [8.471, 0.319, 11.381], [8.919, 4.444, 6.934], [8.658, 4.427, 8.552], [4.135, 9.626, 8.757], [7.299, 4.452, 9.416], [5.953, 7.637, 11.826], [0.519, 5.623, 11.364], [6.092, 4.233, 8.43], [6.89, 10.275, 11.62], [2.488, 2.455, 6.95], [8.942, 10.105, 8.31], [6.124, 3.7, 6.887], [1.508, 7.546, 6.172], [8.492, 1.073, 5.399], [5.392, 9.092, 9.65], [8.67, 0.312, 9.751], [10.026, 6.639, 10.564], [3.309, 4.565, 8.416], [6.03, 0.002, 5.299], [0.724, 1.404, 5.322], [3.073, 2.721, 10.238], [3.521, 2.663, 21.011], [5.271, 3.78, 21.292], [0.024, 5.19, 20.81], [5.264, 5.15, 22.761], [9.365, 4.216, 16.797], [3.446, 3.26, 18.06], [7.002, 4.974, 18.574], [7.024, 1.197, 22.401], [7.021, 10.44, 20.82], [5.078, 4.037, 19.087], [1.77, 10.4, 22.773], [4.429, 0.895, 15.745], [7.018, 7.914, 21.002], [5.297, 9.213, 19.241], [1.873, 8.953, 19.17], [0.225, 5.225, 14.859], [1.163, 1.191, 16.394], [3.597, 9.807, 18.51], [1.22, 8.233, 17.258], [2.043, 5.076, 15.667], [3.509, 5.19, 20.81], [9.405, 6.248, 16.348], [8.774, 3.778, 21.295], [8.768, 5.153, 22.762], [1.722, 3.278, 16.681], [3.451, 5.195, 17.325], [8.776, 10.401, 22.772], [5.271, 10.401, 22.775], [5.268, 9.031, 21.302], [3.922, 6.26, 18.943], [3.518, 10.439, 20.818], [2.498, 9.698, 16.43], [0.023, 2.663, 21.013], [3.514, 6.442, 22.396], [1.771, 3.781, 21.298], [0.028, 4.06, 18.393], [0.023, 10.441, 20.814], [0.017, 7.915, 21.005], [5.275, 2.343, 22.821], [1.763, 7.594, 22.825], [8.668, 3.996, 19.228], [3.52, 7.815, 17.721], [5.06, 9.85, 16.761], [3.522, 1.194, 22.401], [7.918, 6.503, 17.64], [10.329, 2.063, 17.963], [8.516, 6.189, 14.494], [1.774, 2.343, 22.829], [5.269, 7.591, 22.823], [1.911, 3.765, 19.216], [6.2, 1.884, 15.106], [7.016, 6.444, 22.391], [9.996, 8.089, 16.353], [7.014, 5.189, 20.806], [3.921, 8.214, 15.542], [8.769, 9.031, 21.298], [0.023, 1.192, 22.402], [7.975, 0.493, 17.469], [5.762, 6.61, 18.818], [9.459, 0.267, 18.712], [7.025, 2.664, 21.008], [8.764, 7.593, 22.822], [5.76, 7.542, 15.758], [0.361, 10.16, 17.519], [1.767, 9.031, 21.299], [3.516, 7.914, 21.011], [3.422, 1.241, 17.708], [2.205, 7.13, 15.658], [1.768, 5.151, 22.772], [8.772, 2.344, 22.828], [8.698, 8.999, 19.166], [0.017, 6.445, 22.395], [4.299, 3.01, 16.122], [8.557, 2.258, 16.106], [6.902, 8.636, 17.87], [1.202, 0.833, 10.908], [7.157, 3.188, 12.609], [0.672, 5.974, 17.568], [6.235, 6.502, 13.926], [10.236, 1.326, 15.228], [2.59, 1.194, 14.696], [8.609, 3.603, 14.194]]}, "structure_after_r2SCAN": {"cell_angstrom": [10.5, 10.5, 28.0], "elements": "O Si O O O Si Si Si Si O O Si O O O O Si O O O O O O Si O Si O O O O O Si O O O O Si O O Si O O Si O Si Si O O O Si Si Si Si O Si Si O Si O O O Si Si O O O O O O O O O O Hf O O O Hf Hf Hf O O O Hf O O O O Hf Hf Hf Hf O Hf Hf O O O O O Hf Hf O O O Hf Hf Hf O O O O O O O Hf O O O O O O O Hf O O Hf Hf Hf O O Hf O O O O Hf O O O O O O Hf O Eu Eu O Eu O Eu O O O", "tags": "1001110111111100000110001101011101111010101110000101000111010000011100012222111221212111111121221122212122212222111211122112121221112211221122121111111111", "positions_angstrom": [[4.065, 9.778, 14.09], [4.524, 10.298, 5.835], [1.972, 4.996, 6.38], [3.312, 0.121, 9.692], [1.235, 4.616, 10.238], [2.817, 0.082, 13.353], [3.104, 3.962, 6.951], [9.261, 4.751, 13.737], [6.395, 8.965, 10.879], [0.969, 8.674, 10.234], [7.639, 5.74, 12.193], [0.729, 9.755, 11.434], [1.713, 9.564, 12.75], [7.004, 6.043, 9.708], [4.598, 0.019, 7.473], [3.506, 0.895, 5.171], [0.924, 6.164, 6.846], [7.426, 4.479, 6.228], [9.435, 8.549, 8.544], [1.523, 6.33, 12.196], [7.839, 8.256, 10.53], [1.912, 10.171, 6.776], [0.801, 6.593, 8.415], [9.848, 1.529, 6.179], [9.688, 9.692, 11.89], [7.337, 6.783, 11.057], [3.828, 8.836, 5.61], [6.548, 3.701, 16.61], [4.62, 3.964, 6.284], [9.98, 4.661, 12.281], [3.58, 5.054, 11.265], [0.008, 7.644, 9.386], [3.237, 8.404, 8.129], [3.413, 1.011, 12.158], [5.599, 4.142, 14.097], [2.683, 4.554, 13.842], [2.69, 1.202, 10.688], [7.57, 10.186, 7.428], [7.192, 3.468, 10.612], [2.565, 8.672, 6.655], [8.654, 1.531, 12.206], [9.697, 3.078, 6.585], [5.586, 3.245, 15.417], [3.883, 6.8, 13.46], [2.94, 5.687, 12.698], [2.15, 1.126, 6.054], [9.974, 0.565, 7.492], [9.91, 5.659, 6.462], [6.497, 2.114, 6.815], [2.818, 4.29, 9.986], [7.138, 0.727, 6.244], [8.53, 0.224, 11.36], [8.919, 4.444, 6.934], [8.658, 4.427, 8.552], [4.135, 9.626, 8.757], [7.296, 4.479, 9.42], [5.969, 7.647, 11.782], [0.408, 5.532, 11.305], [6.092, 4.233, 8.43], [6.884, 10.322, 11.616], [2.488, 2.455, 6.95], [8.942, 10.105, 8.31], [6.124, 3.7, 6.887], [1.508, 7.546, 6.172], [8.492, 1.073, 5.399], [5.386, 9.13, 9.651], [8.679, 0.303, 9.742], [9.939, 6.604, 10.529], [3.309, 4.565, 8.416], [6.03, 0.002, 5.299], [0.724, 1.404, 5.322], [2.978, 2.686, 10.195], [3.333, 2.118, 20.803], [5.083, 3.235, 21.084], [-0.164, 4.645, 20.603], [5.076, 4.606, 22.553], [9.213, 3.934, 16.659], [3.302, 3.014, 18.007], [6.751, 4.592, 18.465], [6.836, 0.652, 22.194], [6.833, 9.895, 20.612], [5.06, 3.315, 18.918], [1.582, 9.856, 22.566], [4.273, 0.722, 15.683], [6.83, 7.369, 20.795], [4.993, 8.627, 19.062], [1.917, 8.187, 18.932], [0.04, 4.978, 14.76], [1.048, 0.913, 16.331], [3.443, 9.498, 18.256], [1.065, 7.896, 16.989], [1.817, 4.811, 15.603], [3.321, 4.646, 20.603], [9.193, 5.95, 16.32], [8.586, 3.234, 21.087], [8.58, 4.608, 22.554], [1.496, 3.0, 16.539], [3.125, 4.94, 17.39], [8.588, 9.856, 22.564], [5.083, 9.857, 22.567], [5.08, 8.487, 21.094], [3.546, 6.314, 18.795], [3.33, 9.894, 20.61], [2.345, 9.422, 16.2], [-0.165, 2.119, 20.805], [3.326, 5.897, 22.188], [1.583, 3.236, 21.091], [-0.168, 3.696, 18.253], [-0.165, 9.896, 20.606], [-0.171, 7.37, 20.798], [5.087, 1.799, 22.614], [1.575, 7.049, 22.618], [8.46, 3.534, 19.036], [3.524, 7.579, 17.287], [4.925, 9.754, 16.749], [3.334, 0.649, 22.194], [7.669, 6.175, 17.563], [10.107, 1.705, 17.785], [8.358, 5.954, 14.493], [1.586, 1.798, 22.621], [5.081, 7.046, 22.616], [1.649, 3.218, 19.062], [6.019, 1.681, 14.948], [6.828, 5.899, 22.183], [9.786, 7.824, 16.267], [6.826, 4.645, 20.599], [3.756, 7.997, 15.256], [8.581, 8.487, 21.09], [-0.165, 0.648, 22.194], [7.886, 0.049, 17.319], [5.379, 6.024, 18.782], [9.366, -0.114, 18.596], [6.837, 2.12, 20.8], [8.576, 7.049, 22.615], [5.654, 7.507, 15.546], [0.424, 9.84, 17.585], [1.579, 8.487, 21.091], [3.328, 7.37, 20.804], [3.159, 0.982, 17.551], [2.035, 6.86, 15.45], [1.58, 4.607, 22.565], [8.584, 1.799, 22.621], [8.611, 8.613, 19.001], [-0.171, 5.901, 22.188], [4.144, 2.822, 16.056], [8.419, 1.939, 15.975], [6.773, 8.413, 17.638], [1.138, 0.749, 10.879], [6.928, 2.698, 12.538], [0.509, 5.695, 17.403], [6.166, 6.298, 13.794], [10.135, 0.932, 15.136], [2.46, 1.046, 14.636], [8.396, 3.422, 14.035]]}, "run_times": ["melt and quench of 2 cells with the learned potential PET-MAD, 64 runs (154 atoms): 1,886 to 5,614 s each on 4 vCPUs (AMD EPYC, Intel Xeon).", "r²SCAN relaxation in VASP, 127 runs (154 atoms): 874 to 3,984 s each on 16 vCPUs (AMD EPYC, Intel Xeon).", "HSE06 single point in VASP, 4 runs (154 atoms): 1,485 to 1,872 s each on 16 vCPUs (AMD EPYC, Intel Xeon)."]}